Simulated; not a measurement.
{"formula": "Sc4BiSb2Te", "space_group": "P2/m", "property": "Bader charges", "method": {"name": "r²SCAN+rVV10, with Bader's analysis of the density", "program": "our DFT code", "known_error": "In our tests on over 100 crystals, our DFT code's and VASP's mean charges of an element differed by 0.01 e in the median, and by about 0.3 e at most, in perchlorates, where our DFT code's match a calculation with all the electrons."}, "notes": ["A Bader charge is not an oxidation state: in a salt it's usually smaller, and in an alloy it also counts how the atoms share the space.", "Our own script averages the atoms' charges, and gives any maximum of the density on a bond between two like atoms of a non-metal or metalloid to those atoms.", "Electrons between the atoms, as in an electride, count as an atom's unless the density has a maximum there.", "The values leave out spin–orbit coupling."], "values": {"mean_charges_e": {"Sc": 1.57, "Bi": -1.53, "Sb": -1.67, "Te": -1.38}, "mean_basin_volumes_Å3": {"Sc": 12.4, "Bi": 39.7, "Sb": 38.4, "Te": 38.4}}, "structure": {"cell": {"a": 7.212, "b": 4.16, "c": 7.217, "beta": 109.35}, "sites": [["Sc", "2m", 0.2451, 0, 0.7402], ["Sc", "2n", 0.2516, 0.5, 0.2581], ["Bi", "1a", 0, 0, 0], ["Sb", "1f", 0, 0.5, 0.5], ["Sb", "1g", 0.5, 0, 0.5], ["Te", "1e", 0.5, 0.5, 0]], "relaxed_in": "r²SCAN+rVV10", "starting_structure": "a calculated one from the Alexandria database"}, "ground_state": {"method": "r²SCAN+rVV10", "program": "our DFT code", "energy_above_hull_meV_per_atom": 12, "magnetic_order": "none"}, "run_times": {"this_property": ["Our DFT code, r²SCAN+rVV10 single point with Bader charges (8 atoms, 420 k-points): 16 s on 16 vCPUs (AMD EPYC)."]}}